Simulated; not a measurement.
{"formula": "RhGa3", "space_group": "P4_2/mnm", "property": "relaxed structure and ground state", "method": {"name": "r²SCAN-L", "program": "VASP 6.6.1", "in_general": "The crystal is relaxed with density functional theory in VASP, a plane-wave PAW code, using r²SCAN-L, a meta-GGA functional that takes the density's Laplacian in place of the orbitals' kinetic energy, with spin. DFT starts from a learned potential's guess (PET-MAD or PET-OMat) where that lies near the starting structure, and from the starting structure too where the guess goes far. A few collinear magnetic orders are tried wherever a moment survives, and the relaxation keeps the starting symmetry unless such an order lowers it. All this is at 0 K, for perfectly ordered crystals, without zero-point energy, spin–orbit coupling, a Hubbard U or long-range dispersion forces. VASP gives the energies, forces and stresses, and our own optimiser moves the atoms and the cell, with the stress corrected for the finite cutoff. With moments it converges badly in VASP at these settings. In our tests on 16 small magnets a tenth of its runs failed, and only four crystals had a result after four or more hours on 16 CPUs. Four elements that it doesn't take here converged in it to energies that seem too low by over 0.1 eV per atom, and a compound could do the same.", "caveats": ["In our tests this functional took one or more elements, which it isn't run on, to energies that seem too low by over 0.1 eV per atom. A compound could do the same."]}, "values": {"volume_Å3_per_atom": 18.0, "density_g_per_cm3": 7.2, "formation_energy_eV_per_atom": -0.382, "band_gap_eV": 0.0, "magnetic_order": "none"}, "structure": {"cell": {"a": 6.54, "c": 6.733}, "sites": [["Rh", "4f", 0.162, 0.162, 0], ["Ga", "4c", 0, 0.5, 0], ["Ga", "8j", 0.3556, 0.3556, 0.2538]], "relaxed_in": "r²SCAN-L", "starting_structure": "a calculated one from the Materials Project", "before_relaxation": {"space_group": "P4_2/mnm", "cell": {"a": 6.484, "c": 6.594}, "sites": [["Rh", "4f", 0.1601, 0.1601, 0], ["Ga", "4c", 0, 0.5, 0], ["Ga", "8j", 0.3571, 0.3571, 0.2493]]}}, "notes_on_the_results": {"notes": ["Relaxed RhGa₃: space group P4_2/mnm, 16 atoms in the primitive cell, 18.00 Å³ per atom, 7.20 g/cm³", "Neighbours: Rh has 8 Ga (2 at 2.45, 2 at 2.48 and 4 at 2.60 Å) and 1 Rh at 3.00 Å. Ga1 has 2 Rh at 2.45 Å (180° apart) and 8 Ga (4 at 3.01 and 4 at 3.04 Å). Ga2 has 3 Rh (1 at 2.48 and 2 at 2.60 Å) and 5 Ga (1 at 2.67, 2 at 3.01 and 2 at 3.04 Å).", "Formation energy: −0.382 eV per atom, from fcc Rh (space group Fm-3m) and α-Ga (space group Cmce).", "Magnetism: no moments survive from a start with parallel spins.", "Band gap (r²SCAN-L): none, as the valence and conduction bands overlap, by at least 0.48 eV. The density of states at the Fermi level, averaged over about 0.1 eV, is 0.18 per eV per atom."]}, "run_times": {"this_calculation": ["VASP, r²SCAN-L single point (16 atoms, 3×3×3 k-mesh, spin-polarised, light settings): 4.9 min on 4 vCPUs (Intel Xeon).", "VASP, r²SCAN-L single point (16 atoms, 150 k-points): 31 min on 16 vCPUs (AMD EPYC).", "The learned potential PET-OMat, finite-difference Hessian to precondition DFT's relaxation (16 atoms): 10 s on 4 vCPUs (Intel Xeon).", "VASP, r²SCAN-L relaxation (16 atoms, 5×5×5 k-mesh, 7 steps): 75 min on 16 vCPUs (AMD EPYC).", "VASP, r²SCAN-L single point with band energies (16 atoms, 150 k-points, bands at 236 k-points): 33 min on 16 vCPUs (AMD EPYC).", "Together these used 38 vCPU-hours."]}}